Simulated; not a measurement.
{"formula": "C16H12CdN10S2", "space_group": "P-1", "property": "effective masses", "method": {"name": "r²SCAN+rVV10 without spin–orbit coupling or phonons, as the bare bands' conductivity masses, averaged over each edge's carriers at 300 K", "program": "The DFT code and BoltzTraP2 26.3.1"}, "notes": ["A carrier's mass is the harmonic mean over directions.", "The distance to the next band is the least at one k-point, among the states within 0.1 eV of the edge.", "A density-of-states mass gives the effective density of states at 300 K, and can lie under the conductivity mass where a band isn't parabolic.", "Values are capped at 50 mₑ. A heavier mass is only rough, and the interpolation's noise can make it far too light.", "Coordinates of k are in the reciprocal axes of the conventional cell.", "The remaining notes are on the crystal's structure and ground state.", "The gap in r²SCAN+rVV10 is typically 20 to 30% too narrow, by our tests."], "caution": "Some of these results are doubtful; see the notes after them.", "values": {"electron_mass_mₑ": 5.6, "electron_masses_by_direction_mₑ": {"at 4° from a": 2.6, "at 4° from b": 6.8, "normal to the ab plane": "over 50"}, "electron_density_of_states_mass_mₑ": 5.3, "effective_density_of_conduction_states_at_300_K_per_cm3": 3.1e+20, "conduction_bottom_at": "Γ", "distance_to_the_next_conduction_band_eV": 0.23, "hole_mass_mₑ": 13, "hole_masses_by_direction_mₑ": {"along a": 5.6, "at 18° from the normal to the ab plane": 23, "at 18° from b": "over 50"}, "hole_density_of_states_mass_mₑ": 11, "effective_density_of_valence_states_at_300_K_per_cm3": 9.2e+20, "valence_top_at": "zone-boundary point k = (0.5, 0, 0.5)", "distance_to_the_next_valence_band_eV": 0.09}, "structure": {"cell": {"a": 5.705, "b": 8.156, "c": 10.17, "alpha": 86.59, "beta": 80.99, "gamma": 90.79}, "sites": [["Cd", "1a", 0, 0, 0], ["C", "2i", 0.0106, 0.596, 0.6704], ["C", "2i", 0.0628, 0.3509, 0.8174], ["C", "2i", 0.0883, 0.2013, 0.4866], ["C", "2i", 0.1413, 0.7881, 0.4447], ["C", "2i", 0.158, 0.3003, 0.3714], ["C", "2i", 0.2408, 0.5034, 0.1134], ["C", "2i", 0.2921, 0.6766, 0.4944], ["C", "2i", 0.4615, 0.0542, 0.1632], ["N", "2i", 0.0519, 0.723, 0.0733], ["N", "2i", 0.0503, 0.5097, 0.213], ["N", "2i", 0.2293, 0.5816, 0.6064], ["N", "2i", 0.2447, 0.6303, 0.0282], ["N", "2i", 0.2895, 0.0722, 0.1149], ["H", "2i", 0.2015, 0.8633, 0.3539], ["H", "2i", 0.2137, 0.1183, 0.5232], ["H", "2i", 0.2205, 0.3087, 0.7579], ["H", "2i", 0.338, 0.2997, 0.3186], ["H", "2i", 0.3665, 0.4051, 0.1051], ["H", "2i", 0.4709, 0.66, 0.4427], ["S", "2i", 0.3023, 0.9634, 0.7658]], "relaxed_in": "r²SCAN+rVV10", "starting_structure": "a measured one from the Crystallography Open Database"}, "ground_state": {"method": "r²SCAN+rVV10", "program": "dft", "energy_above_hull_meV_per_atom": 259, "magnetic_order": "none"}, "notes_on_the_results": {"notes": ["Electrons, whose edge lies at Γ: 2.59 mₑ at 4° from a, 6.78 at 4° from b and 260 normal to the ab plane, with a harmonic mean of 5.58. Their density-of-states mass, with all bands and valleys, is 5.32 mₑ. At the edge's own wavevector, the next band lies 0.40 eV higher. Among the states within 0.1 eV of the edge, that vertical distance falls to about 0.23 eV.", "Holes, whose edge lies at the zone-boundary point k = (0.5, 0, 0.5): 5.56 mₑ along a, 23.3 at 18° from the normal to the ab plane and 86 at 18° from b, with a harmonic mean of 12.8. Their density-of-states mass, with all bands and valleys, is 11.0 mₑ. At the edge's own wavevector, the next band lies 0.25 eV lower. Among the states within 0.1 eV of the edge, that vertical distance falls to about 0.09 eV.", "The remaining notes are on the crystal's structure and ground state.", "Its volume ends 5% smaller than in the measured structure from which it began. The calculation leaves out thermal and zero-point expansion."], "on_the_method": {"known_error": "We have no test on bands as narrow as its electrons' and holes', whose masses depend strongly on the functional, and whose real carriers often hop as small polarons."}}, "run_times": {"this_property": ["r²SCAN+rVV10 single point with band energies, 4 runs (41 atoms, 24 k-points): from 13 s (bands at 68 k-points) to 35 s (bands at 320 k-points) on 16 vCPUs (AMD EPYC), summing to 1.9 min.", "BoltzTraP2, band interpolation and Boltzmann transport (41 atoms, 7 bands, 333 irreducible k-points): 4 s on 4 vCPUs (AMD EPYC).", "Together these used 31 vCPU-minutes."]}}